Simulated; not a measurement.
{"material": "amorphous In₇₄Zn₂₆ oxide", "nominal_atomic_percent": {"In": 31.22, "O": 57.81, "Zn": 10.97}, "how_its_cells_were_made": "The learned potential PET-MAD-S 1.6 cooled 6 melts of about 100 atoms (starting temperature 3100 to 3700 K) at 69 to 250 K/ps, with its pressure corrected to DFT's, to 45% of their starting temperature, and then to 300 K in a few ps. VASP, in r²SCAN+rVV10 without spin, then relaxed each glass's atoms and volume at 0 K. Springs kept the hot anions from pairing. So fast a quench leaves more disorder than a real glass has, and the composition may really crystallise or unmix.", "cell": "Number 4 of 6. One cell's values scatter about the glass's.", "atoms_in_the_cell": {"In": 32, "O": 59, "Zn": 11}, "structure": {"method": "A learned potential's quench, last relaxed in r²SCAN+rVV10 by our DFT code.", "cubic_cell_side_angstrom": 11.024, "positions_angstrom": {"In": [[4.77, 9.04, 3.81], [5.16, 1.12, 4.78], [5.68, 2.91, 10.78], [3.44, 5.48, 10.33], [7.87, 3.65, 3.03], [9.74, 7.59, 5.94], [0.03, 1.7, 3.54], [2.97, 0.4, 2.22], [5.68, 7.32, 0.7], [6.46, 5.93, 8.38], [8.56, 2.95, 8.75], [10.51, 10.1, 7.73], [4.42, 5.04, 2.69], [8.33, 1.24, 5.95], [2.7, 10.43, 9.99], [0.67, 4.6, 2.18], [6.94, 6.87, 3.72], [6.19, 3.8, 5.72], [10.91, 10.01, 0.09], [8.36, 4.99, 0.3], [2.65, 2.75, 0.19], [1.84, 7.52, 7.92], [0.36, 4.6, 9.57], [2.17, 7.95, 1.4], [0.7, 1.74, 7.75], [10.08, 3.93, 5.87], [8.0, 11.02, 9.72], [2.52, 3.28, 4.76], [1.4, 6.6, 4.56], [9.18, 7.51, 9.33], [1.67, 10.17, 4.69], [7.11, 9.2, 6.79]], "O": [[6.52, 5.64, 1.9], [2.45, 5.03, 3.54], [6.41, 9.88, 8.65], [7.16, 4.48, 9.64], [9.1, 0.88, 8.04], [7.25, 10.75, 0.68], [1.25, 2.57, 9.69], [2.71, 7.22, 6.04], [4.98, 0.02, 2.95], [6.78, 1.71, 9.36], [7.65, 7.39, 10.93], [9.63, 3.42, 10.49], [0.16, 10.71, 3.3], [7.28, 3.0, 1.1], [2.01, 5.72, 8.81], [4.25, 3.98, 0.95], [2.8, 9.27, 2.93], [1.4, 8.59, 10.65], [3.73, 0.69, 8.55], [1.69, 0.1, 0.67], [0.36, 3.69, 4.17], [2.28, 1.31, 3.96], [9.08, 9.62, 6.22], [10.78, 5.85, 5.71], [6.36, 8.51, 2.36], [4.42, 9.33, 0.08], [1.63, 4.77, 0.3], [4.18, 1.28, 0.52], [4.1, 3.6, 9.5], [6.04, 8.17, 5.38], [5.04, 2.23, 6.64], [3.22, 9.01, 8.37], [2.12, 2.91, 6.73], [0.73, 10.98, 9.16], [8.07, 3.36, 6.74], [8.89, 7.69, 3.93], [3.81, 10.35, 5.32], [0.42, 8.46, 4.84], [5.33, 5.36, 6.8], [9.4, 9.49, 9.56], [7.01, 2.18, 4.46], [7.95, 7.24, 7.6], [4.71, 6.78, 3.82], [0.99, 2.54, 1.66], [10.53, 3.58, 7.89], [0.76, 6.79, 2.48], [9.81, 8.81, 1.54], [5.05, 6.82, 9.64], [6.58, 0.11, 6.18], [1.22, 10.86, 6.62], [3.73, 6.64, 1.11], [10.3, 1.76, 5.64], [9.49, 5.06, 2.1], [9.64, 0.64, 0.11], [7.52, 5.02, 4.54], [10.84, 7.96, 7.81], [4.58, 3.43, 4.2], [10.02, 6.01, 10.32], [9.17, 2.05, 2.84]], "Zn": [[7.93, 8.99, 1.2], [3.62, 2.75, 7.89], [3.16, 10.55, 7.11], [4.54, 6.77, 5.79], [5.39, 10.76, 0.98], [5.65, 0.8, 7.96], [9.84, 6.96, 2.23], [8.29, 1.26, 1.38], [4.95, 8.78, 9.28], [10.05, 9.25, 3.52], [10.89, 2.06, 0.08]]}}, "density": {"method": "The volume that VASP's r²SCAN+rVV10 gave after the learned potential's quench.", "known_error": "It was 4% from the measured density (root mean square) in 45 oxide glasses and dense films.", "g_per_cm3": 6.62}, "thermal_conductivity": {"method": "Calculated by the harmonic theory of Allen and Feldman, in r²SCAN+rVV10 without spin, by our plane-wave PAW DFT code. That relaxed the cell's atoms again at its volume, to 0.003 eV/Å, and found its force constants by perturbation theory, at 500 eV and Γ. They were interpolated to 4×4×4 wavevectors, with the long-ranged forces of the Born charges. A mode's diffusivity sums its couplings to the others by the heat flux, and we gave that sum's delta function a Gaussian's standard deviation of 0.93 meV, which is four spacings of the lower half of the modes. The modes have Bose–Einstein statistics, and the structure is frozen at every temperature. Anharmonicity, the long free paths of sound waves, any electrons' heat and a film's interfaces are left out.", "known_error": "It usually reads low, and it failed its check on films. For about 55 bulk oxide glasses at room temperature, it gave a median 0.8 of the measured value, and 0.65 to 1.1 for eight in ten. About a quarter of those were measured as diffusivities, which we multiplied by our own heat capacities. For 19 oxide and nitride films the median was 0.8 too, but that range was 0.5 to 1.6, and it predicted the changes between one laboratory's films no better than assuming none. In–Zn and In–Ga–Zn oxides read 0.45 to 0.75, and no oxide of Hf or Zr could be checked. Other temperatures are nearly unchecked, and the cold values can be much lower still, as Si₃N₄'s was at 100 K.", "at_300_k_w_per_m_k": 0.804, "along_x_y_and_z_at_300_k_w_per_m_k": [0.81, 0.817, 0.783], "by_temperature_w_per_m_k": {"100 K": 0.451, "150 K": 0.595, "200 K": 0.693, "250 K": 0.759, "300 K": 0.804, "400 K": 0.856, "500 K": 0.884, "600 K": 0.901}}, "dielectric_response": {"method": "Perturbation theory in r²SCAN+rVV10 by our DFT code, on a shifted 2×2×2 mesh, with the ions' part from the harmonic modes at Γ. One soft mode can dominate that part in a cell.", "known_error": "These weren't themselves checked against measurements. In 356 oxide cells both constants were a median 2% above those of a method in VASP, whose static constant erred by about 25% against measured oxides. That one was 1.6 to 1.8 times too high for five of nine films with much La or Zr, and only 0.4 to 0.6 of the four highest measured constants, those of Nb₂O₅, SrTa₂O₆, LaLuO₃ and a bismuth borate.", "electronic_dielectric_constant": 4.58, "static_dielectric_constant": 16.3, "mean_born_charges_e": {"In": 3.25, "O": -2.16, "Zn": 2.1}}, "notes_on_the_results": {"remarks": ["2 of the 6 melts showed Bragg peaks at first, and ended amorphous only when cooled again, faster."]}, "run_times": ["r²SCAN+rVV10 relaxation, perturbation theory with a field and Allen–Feldman sums in our DFT code (102 atoms): 797 s on 16 vCPUs (AMD EPYC)."]}